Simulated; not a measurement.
{"property": "how strain changes a point defect's energies", "host": "fcc Au", "formula": "Au", "defect": "a vacancy of Au", "symbol": "v_Au", "method": "Plane-wave PAW DFT, in a supercell of 108 sites with 6×6×6 k-points, Methfessel–Paxton smearing of 0.2 eV and the defect's own symmetry, at 0 K and without vibrations, dispersion or spin–orbit coupling. It started on that site and was rattled and relaxed, and no other site was searched. PBEsol relaxed the atoms to 0.005 eV/Å without strain, and to 0.01 at each strain of the series. r²SCAN and RPBE each moved the atoms again, without strain. Each method has its own lattice and elastic constants, and its cutoff's middle is 390 eV in PBEsol, 450 eV in r²SCAN and 390 eV in RPBE. Each relaxed cell was searched for lower electronic states of that symmetry. A strained one starts from the unstrained structure and magnetic order, so another form may come lower under strain. Dipoles come from the stress less the perfect supercell's, averaged over the defect's own symmetry.", "known_error": "On about 4×4×4 k-points the main method (PBEsol, or RPBE in Fe, Co and Ni) missed 63 measured volumes of solutes and vacancies in elemental metals by just over 25% of their mean size on average, with every clear sign right, which narrowly fails a mark that was set beforehand. It was worst in iron and for both vacancies that were checked, whose contractions came out about twice the measured ones. No compound was checked. The series' departures from straight lines depend on the k-mesh, and are unsure.", "definitions": "Strain and stress are positive in tension. The conventional cell's a lies along x and its b in the plane of x and y, and tensors are listed as xx, yy, zz, yz, xz and xy. The elastic dipole is minus the formation energy's slope in the strain, with the atoms' chemical potentials fixed. The relaxation volume is that energy's slope in the pressure, where 1 Å³ is 6.24 meV/GPa. It's the crystal's change of volume at a fixed number of sites. An atom's listed neighbours are only its nearest, and may leave out bonds that are over about a tenth longer. So these volumes and the series leave out the new site that a vacancy's atom may take elsewhere, which its formation volume and enthalpy would include. Under biaxial strain the crystal is a film on the named plane with a free face, and under uniaxial stress a bar along the named direction with free sides, both by linear elasticity.", "notes": [], "host_crystal": {"space_group": "Fm-3m", "a_b_c_Å": {"PBEsol": [4.083, 4.083, 4.083], "r²SCAN": [4.124, 4.124, 4.124], "RPBE": [4.198, 4.198, 4.198]}, "volume_per_atom_Å3": {"PBEsol": 17.01, "r²SCAN": 17.54, "RPBE": 18.5}, "bulk_modulus_GPa": {"PBEsol": 175, "r²SCAN": 154, "RPBE": 121}, "elastic_constants_in_PBEsol_GPa": {"C11": 193, "C12": 166, "C44": 34}}, "structure_in_PBEsol": {"point_group_within_0.04_Å": "m-3m", "in_words": "A site of Au, which in the perfect crystal has 12 neighbours at a mean 2.89 Å, is empty, with 12 Au at 2.83 Å from its middle.", "nearest_atoms_Å": ["Au 2.00 2.00 0.00", "Au 2.00 0.00 2.00", "Au 2.00 0.00 -2.00", "Au -2.00 2.00 0.00", "Au -2.00 -2.00 0.00", "Au 0.00 -2.00 -2.00", "Au -2.00 0.00 2.00", "Au 0.00 2.00 2.00", "Au 0.00 -2.00 2.00", "Au 2.00 -2.00 0.00", "Au -2.00 0.00 -2.00", "Au 0.00 2.00 -2.00"]}, "elastic_dipole_eV": {"PBEsol": [-7.3, -7.3, -7.3, 0.0, 0.0, 0.0], "r²SCAN": [-6.6, -6.6, -6.6, 0.0, 0.0, 0.0], "RPBE": [-5.0, -5.0, -5.0, 0.0, 0.0, 0.0]}, "relaxation_volume_Å3": {"PBEsol": -6.7, "r²SCAN": -6.9, "RPBE": -6.7}, "slopes_of_the_formation_energy": {"meV_per_%_of_biaxial_strain": {"(1 1 1)": {"PBEsol": 46, "r²SCAN": 36, "RPBE": 29}}, "meV_per_%_of_strain_under_uniaxial_stress": {"[1 0 0]": {"PBEsol": 5, "r²SCAN": 4, "RPBE": 4}}}, "agreement_of_the_methods": "Each of the defect's volumes and slopes has 3 methods. Of the 2 that aren't close to zero, they agree on every sign, and their range is a median 20% of the largest size.", "series_in_PBEsol": {"hydrostatic_pressure": {"volume_change_%": [-1.5, 0.0, 1.5], "pressure_GPa": [2.75, 0.0, -2.5], "defect": {"change_in_formation_energy_meV": [-117, 0, 103], "mean_distance_from_an_empty_site_of_Au_to_its_neighbours_Å": [2.812, 2.829, 2.845]}}, "biaxial_strain_on_(1 1 1)": {"strain_%": [-2.0, -1.0, 0.0, 1.0, 2.0], "stress_GPa": [-4.1, -1.83, 0.0, 1.45, 2.59], "volume_change_per_unit_strain": 0.62, "defect": {"change_in_formation_energy_meV": [-117, -51, 0, 42, 76], "mean_distance_from_an_empty_site_of_Au_to_its_neighbours_Å": [2.814, 2.822, 2.829, 2.835, 2.842]}}, "uniaxial_stress_along_[1 0 0]": {"strain_%": [-1.0, 0.0, 1.0], "stress_GPa": [-0.35, 0.0, 0.42], "volume_change_per_unit_strain": 0.07, "defect": {"change_in_formation_energy_meV": [-4, 0, 5], "mean_distance_from_an_empty_site_of_Au_to_its_neighbours_Å": [2.828, 2.829, 2.829]}}}, "run_times": ["PBEsol relaxation, in the DFT code (107 atoms): 31 s on 32 vCPUs (AMD EPYC).", "PBEsol relaxation and search for lower states of the perfect supercell, in the DFT code (108 atoms): 96 s on 32 vCPUs (Intel Xeon).", "PBEsol relaxation and search for lower states, in the DFT code (107 atoms): 167 s on 32 vCPUs (AMD EPYC).", "PBEsol relaxations and searches for lower states under strain of the perfect supercell, in the DFT code, 3 runs (108 atoms): 174 to 736 s each on 32 vCPUs (AMD EPYC).", "PBEsol relaxations and searches for lower states under strain, in the DFT code, 3 runs (107 atoms): 288 to 1,022 s each on 32 vCPUs (AMD EPYC).", "r²SCAN relaxation and search for lower states of the perfect supercell, in the DFT code (108 atoms): 199 s on 32 vCPUs (AMD EPYC).", "r²SCAN relaxation and search for lower states, in the DFT code (107 atoms): 219 s on 32 vCPUs (Intel Xeon).", "RPBE relaxation and search for lower states of the perfect supercell, in the DFT code (108 atoms): 80 s on 32 vCPUs (AMD EPYC).", "RPBE relaxation and search for lower states, in the DFT code (107 atoms): 100 s on 32 vCPUs (AMD EPYC)."]}